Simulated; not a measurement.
{"formula": "Sr2CuO2Cl", "space_group": "R-3m", "property": "infrared spectrum", "method": {"name": "r²SCAN, from the harmonic vibrations at Γ and the Born charges", "program": "dft", "known_error": "In our tests of r²SCAN on 200 measured infrared and Raman lines of 41 crystals, half of the frequencies were within 1.6% and nine in ten within 7%, soft ones worst, but no intensity was compared with a measurement."}, "notes": ["By symmetry, the optical modes are 2A1g + 2Eg, seen in Raman spectra alone; and 3A2u + 3Eu, seen in infrared spectra alone.", "Only a few kinds of bond are examined in naming a mode's motion, so it may also stretch others.", "The lines are at their harmonic, transverse frequencies. Stability away from Γ wasn't calculated. Intensities are areas, averaged over directions and for a mole of the formula as it's written. A relative one has the largest as 100, and is null where symmetry forbids the line. Brackets give the direction of the field that is absorbed. Only the main shares of the kinetic energy are given.", "The remaining notes are on the crystal's structure and ground state.", "r²SCAN puts Cu's and Ag's filled d levels too high, so such a compound's gap is typically 0.8 to 1.5 eV too narrow, and can close."], "structure": {"cell": {"a": 4.012, "c": 27.456}, "sites": [["Sr", "6c", 0, 0, 0.2441], ["Cu", "3a", 0, 0, 0], ["O", "6c", 0, 0, 0.0653], ["Cl", "3b", 0, 0, 0.5]], "relaxed_in": "r²SCAN", "starting_structure": "a measured one from the Crystallography Open Database"}, "values": {"infrared_active_lines": 6, "strongest_line_cm-1": 356, "its_intensity_km_per_mol": 863, "total_intensity_km_per_mol": 1794, "highest_polar_longitudinal_frequency_cm-1": 694, "lines": [{"frequency_cm-1": 59, "symmetry": "Eg", "relative_intensity": null, "raman_active": true, "kinetic_energy": "Sr 85%"}, {"frequency_cm-1": 114, "symmetry": "Eu (⊥ c)", "relative_intensity": 6, "raman_active": false, "kinetic_energy": "Cl 83%"}, {"frequency_cm-1": 137, "symmetry": "Eu (⊥ c)", "relative_intensity": 19, "raman_active": false, "kinetic_energy": "Cu 63%, Sr 31%"}, {"frequency_cm-1": 148, "symmetry": "A1g", "relative_intensity": null, "raman_active": true, "kinetic_energy": "Sr 99%"}, {"frequency_cm-1": 164, "symmetry": "A2u (∥ c)", "relative_intensity": 26, "raman_active": false, "kinetic_energy": "Sr 42%, Cu 32%"}, {"frequency_cm-1": 183, "symmetry": "A2u (∥ c)", "relative_intensity": 2, "raman_active": false, "kinetic_energy": "Cl 78%, Cu 17%"}, {"frequency_cm-1": 324, "symmetry": "Eg", "relative_intensity": null, "raman_active": true, "kinetic_energy": "O 85%", "motion": "turns CuO₂ groups"}, {"frequency_cm-1": 356, "symmetry": "Eu (⊥ c)", "relative_intensity": 100, "raman_active": false, "kinetic_energy": "O 89%", "motion": "bends CuO₂ groups"}, {"frequency_cm-1": 623, "symmetry": "A1g", "relative_intensity": null, "raman_active": true, "kinetic_energy": "O 99%", "motion": "stretches Cu–O symmetrically"}, {"frequency_cm-1": 647, "symmetry": "A2u (∥ c)", "relative_intensity": 55, "raman_active": false, "kinetic_energy": "O 70%, Cu 30%", "motion": "stretches Cu–O antisymmetrically"}]}, "ground_state": {"method": "r²SCAN", "program": "dft", "energy_above_hull_meV_per_atom": 0, "magnetic_order": "none"}, "notes_on_the_results": {"notes": ["The Born charges, as means over directions and each element's atoms, are 2.43 for Sr, 0.06 for Cu, −1.82 for O and −1.27 for Cl. A line's dipole needn't follow from the mean Born charges, since their principal values run from −0.57 to 1.32 for Cu.", "The remaining notes are on the crystal's structure and ground state.", "The crystal's relaxation began in space group P3_121 with 18 atoms in the primitive cell, and ended within 0.03 Å of the higher symmetry of space group R-3m."]}, "run_times": {"this_property": ["r²SCAN DFPT Γ-point phonons, permittivity and Born charges with their ground state (6 atoms, 121 k-points, further k-points of its own for the field's response): 21 s on 4 vCPUs (Intel Xeon 6975P-C)."]}}